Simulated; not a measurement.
{"molecule": "InHMe", "what": "The cross section and rate for the ionisation of hydrido(methyl)indium by electrons, with its polarisability, in the gas", "formula": "CH4In", "ligands": {"Me": "methyl"}, "about": "Each species is calculated as one molecule in vacuum, in its lowest form found. Molecules are chosen to fill series, and some have never been made.", "series": ["The ions of MHMe, in the gas", "The ions of InMeX, in the gas", "The ions of InHX, in the gas", "The ions of InHₙMe, in the gas", "The ions of InH₂₋ₙMeₙ, in the gas", "The ions of InHMeₙ, in the gas"], "method": {"structure": "The lowest form found of the neutral, a doublet, from starts that the learned potential OrbMol-v2 proposed. It was relaxed in ωB97X-D3(BJ), in PySCF.", "cross_section": "The binary-encounter-Bethe (BEB) model of Kim and Rudd (Phys. Rev. A 50, 3954), a formula with no fitted constant, on the binding and kinetic energies of Hartree–Fock orbitals from PySCF 2.15.1. Those are in def2-TZVP. The level with the largest share (100%) of the orbital that ωB97X-D3(BJ)'s ion lacks is moved to ωB97M-V's vertical ionisation energy, as is any that lies above that, and the others keep Hartree–Fock's energies, which are often too deep. The rates depend strongly on those levels, so they're rougher than the peak. It's the total over all the ions that a collision gives, but leaves out excitation followed by autoionisation. Orbitals of like energies are listed together. Atoms beyond Ne have that basis uncontracted, and SBKJC core potentials, after Huo and Kim (Chem. Phys. Lett. 319, 576). Ionisation from those cores is left out.", "on_G₀W₀'s_levels": "The same sum, on ωB97X-D3(BJ)'s orbitals in that basis, with their binding energies from PySCF's G₀W₀ (density-fitted, by analytic continuation), and with no level moved. Each estimates a band of the photoelectron spectrum, without spin–orbit coupling, though beyond about 20 eV a real band often breaks up into satellites. Levels that DFT puts deeper than 40 eV only keep DFT's energies, and are marked so. A level's make-up is Löwdin's, in the free atoms' orbitals. Each spin has levels of its own, which only roughly stand for the ion's multiplets.", "dipole_and_polarisability": "ωB97M-V without its VV10 term, in PySCF, with all electrons in x2c-TZVPPall and diffuse functions. The polarisability is the electronic part alone, from the dipole in small static fields."}, "checks_against_measurements": ["On 13 measured peak cross sections of main-group molecules (etchants, CO2 and halides of Si, Ga, Ge and Sn), BEB on Hartree–Fock's levels is off by a mean of 1.54 Å² (20.6%), and it misses the limits that were set beforehand (20% in values, 50% in their differences, and 85% of those with the right sign). Its mean signed error is -9.8%, and its largest is 3.71 Å². Its differences between related molecules are 38% off, and 10 of the 11 that are clearly not zero have the right sign. On those 13, BEB on G₀W₀'s levels is off by 22.7%, and misses the limits too. On 7 more (alcohols, oxides of nitrogen and C2H2), which are too few to judge, the two are off by 12.5% and 20.6%, or 16.1% and 19.5% with a rough value for SiMe4.", "The rates, and the cross sections away from the peak, aren't checked.", "On 240 measured photoelectron bands up to 20 eV, of 50 small closed-shell molecules with no metal (matched in order), G₀W₀ is off by a mean of 0.24 eV (1.6%) and at most 1.0 eV, which passes the limit of 3% that was set beforehand. On 58 measured first bands of closed shells, many with heavy atoms, G₀W₀ is off by a mean of 0.15 eV (1.3%) and at most 0.5 eV, which passes the limit of 3% that was set beforehand. Radicals' aren't checked.", "On 16 measured polarisabilities (of hydrides, halides, three metallocenes and OsO4), ωB97M-V is off by a mean of 0.31 Å³ (3.6%), which passes the limit of 6% that was set beforehand, as do its trends. It had no case like this one, so this counts as unchecked."], "vertical_ionisation_energy_eV": {"ωB97M-V": 7.18, "PBE0-D3(BJ)": 7.19, "r²SCAN-D4": 7.27, "B2GP-PLYP-D3(BJ)": 7.16, "CCSD(T)": 7.14}, "Hartree–Fock_orbitals_[binding_eV,kinetic_eV,electrons]": [[7.4, 18.2, 1, "moved to the ionisation energy"], [9.7, 24.3, 1], [10.7, 25.1, 1], [13.1, 18.8, 1], [14.2, 18.7, 1], [14.8, 25.5, 4], [24.6, 40.6, 2], [27.7, 120.6, 10], [97.1, 89.6, 6], [144.4, 59.7, 2], [304.9, 435.9, 2]], "BEB_cross_section_Å²": {"8 eV": 0.169, "10 eV": 0.598, "12 eV": 1.18, "15 eV": 2.1, "20 eV": 3.91, "30 eV": 6.03, "50 eV": 7.74, "70 eV": 7.99, "100 eV": 7.66, "200 eV": 6.09, "500 eV": 3.67, "1000 eV": 2.26}, "its_peak": {"eV": 68, "Å²": 7.99}, "BEB_rate_coefficient_for_Maxwellian_electrons_m³_per_s": {"kT = 2 eV": {"value": 6.9e-16, "with_the_methods'_highest_and_lowest_ionisation_energies": [6.6e-16, 7.1e-16]}, "kT = 3 eV": {"value": 3.6e-15, "with_the_methods'_highest_and_lowest_ionisation_energies": [3.5e-15, 3.6e-15]}, "kT = 5 eV": {"value": 1.6e-14, "with_the_methods'_highest_and_lowest_ionisation_energies": [1.6e-14, 1.7e-14]}, "kT = 10 eV": {"value": 6.7e-14, "with_the_methods'_highest_and_lowest_ionisation_energies": [6.6e-14, 6.7e-14]}}, "on_G₀W₀'s_levels": {"G₀W₀_levels_[binding_eV,kinetic_eV,electrons,make-up]": [[7.3, 20.1, 1, "46% In 5p, 24% In 5s"], [9.5, 25.2, 1, "43% C 2p, 31% H 1s"], [10.2, 26.0, 1, "43% C 2p, 33% H 1s"], [12.8, 20.6, 1, "45% In 5s, 28% H 1s"], [13.6, 23.0, 1, "36% C 2p, 32% In 5s"], [13.9, 22.6, 1, "41% C 2p, 34% H 1s"], [13.9, 26.0, 3, "57% C 2p, 38% H 1s"], [21.7, 45.7, 2, "44% C 2s, 36% H 1s"], [24.3, 119.0, 9, "98% In 4d"], [24.5, 111.2, 1, "90% In 4d"], [84.8, 89.9, 6, "100% In 4p", "DFT's"], [128.0, 60.5, 2, "99% In 4s", "DFT's"], [279.0, 435.5, 2, "99% C 1s", "DFT's"]], "BEB_cross_section_Å²": {"8 eV": 0.137, "10 eV": 0.551, "12 eV": 1.17, "15 eV": 2.25, "20 eV": 4.13, "30 eV": 6.52, "50 eV": 8.36, "70 eV": 8.63, "100 eV": 8.29, "200 eV": 6.61, "500 eV": 3.98, "1000 eV": 2.46}, "its_peak": {"eV": 68, "Å²": 8.63}, "BEB_rate_coefficient_for_Maxwellian_electrons_m³_per_s": {"kT = 2 eV": 6.7e-16, "kT = 3 eV": 3.6e-15, "kT = 5 eV": 1.7e-14, "kT = 10 eV": 7.1e-14}, "agreement": "Its first level, at 7.27 eV, is 1% above ωB97M-V's vertical ionisation energy. Its peak is 8% above that on Hartree–Fock's levels, and its rate at kT = 3 eV is 1% above theirs."}, "in_ωB97M-V": {"dipole_moment_D": 0.66, "mean_polarisability_Å³": 9.48}, "atoms_in_ωB97X-D3(BJ)_Å": "In 0.000 0.000 0.000; H -0.526 -1.577 0.579; C 0.576 0.226 -2.086; H -0.270 -0.058 -2.716; H 1.406 -0.454 -2.296; H 0.876 1.246 -2.321", "run_times": ["ωB97X-D3(BJ) relaxations of a neutral species, with its vibrations, and its single points in four functionals and with spin–orbit coupling, and its ions at that structure, its Hartree–Fock orbitals and its dipole in small fields, in PySCF (6 atoms): 147 s on 4 vCPUs (AMD EPYC).", "ωB97X-D3(BJ) single points of a neutral and its cation, with the neutral's Hartree–Fock orbitals and G0W0 levels, in PySCF (6 atoms): 27 s on 4 vCPUs (AMD EPYC)."]}